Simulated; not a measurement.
{"formula": "TaAl3", "space_group": "I4/mmm", "property": "surface energy and work function", "of": {"face": "(1 0 1)", "terminations": ["Al, with Al at 0.87 Å and Ta at 1.75 Å beneath it as cut", "Al, with Ta at 0.87 Å beneath it as cut"]}, "method": {"name": "r²SCAN on a slab", "program": "dft", "known_error": "In our r²SCAN tests, work functions were 0.2 eV too low on average and up to 0.7 (37 faces of 16 crystals), and five elements' mean surface energies within 21% of measurement; compounds' are untested."}, "notes": ["The surface stress is rough: in our test on one face of a metal, it went from 0.8 to 1.9 N/m with the mesh and the thickness.", "The cut breaks 33.5 Al–Al (2.71 to 2.86 Å) and 22.4 Ta–Al (2.71 to 2.86 Å) bonds per nm², for the two new faces together.", "The slab's two sides differ, so its energy and stress are their means, and any pair of numbers is in the order of the terminations.", "The slab is bare and stoichiometric. A learned potential (PET-OMat) chose its cut and starting positions, from which r²SCAN relaxed it, with its middle held. A reconstruction may have been missed, and no other thickness was tried.", "The values leave out spin–orbit coupling."], "structure": {"cell": {"a": 3.836, "c": 8.504}, "sites": [["Ta", "2a", 0, 0, 0], ["Al", "2b", 0, 0, 0.5], ["Al", "4d", 0, 0.5, 0.25]], "relaxed_in": "r²SCAN", "starting_structure": "a measured one from the Crystallography Open Database", "slab": {"atoms": 16, "thickness_A": 14.0, "surface_cell": {"a": 3.84, "b": 5.04, "gamma": 112.3}}}, "values": {"mean_surface_energy_J_per_m2": 2.3, "work_function_eV": [3.78, 4.53], "mean_tensile_surface_stress_averaged_over_directions_N_per_m": 1.8, "outer_atoms_move_out_from_slab_middle_A": [{"Al": -0.09}, {"Al": -0.06}]}, "measured": ["Measured on TaAl3 (phase not stated): work function 3 eV (1500 K, approximate)."], "ground_state": {"method": "r²SCAN", "program": "dft", "energy_above_hull_meV_per_atom": 0, "magnetic_order": "none"}, "notes_on_the_results": {"notes": ["Another cut of this face gives 2.04 J/m²."]}, "run_times": {"this_property": ["The learned potential PET-OMat, screening and relaxations of candidate slabs, 3 runs (at most 112 atoms): from 23 s (1 face) to 84 s (13 faces) on 16 vCPUs, summing to 2.3 min.", "r²SCAN relaxation in a fixed cell, 4 runs (cell with vacuum, 4 steps): from 37 s (16 atoms, 100 k-points) to 1.7 min (32 atoms, 40 k-points) on 16 vCPUs, summing to 5.4 min.", "r²SCAN single point, 3 runs (cell with vacuum): from 23 s (28 atoms, 110 k-points) to 44 s (32 atoms, 88 k-points) on 16 vCPUs (AMD EPYC), summing to 91 s.", "r²SCAN single point, 5 runs: from 11 s (4 atoms, 4,275 k-points) to 62 s (8 atoms, 1,672 k-points) on 4 vCPUs, summing to 2.6 min.", "Together these used 2.6 vCPU-hours.", "These runs were for 4 cuts of its faces together."]}}